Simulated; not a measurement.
{"material": "amorphous SiO₂/largely crystalline HfO₂ with an oxide layer of 50% Nd and 50% Sc", "family": "dipole layers between amorphous silica and largely crystalline hafnia", "design": {"dopant": "Sc", "codopant": "Nd", "share": 50}, "added_cations_1e14_per_cm2": {"Nd": 3.63, "Sc": 3.63}, "method": "Learned potentials made this structure. NEP89 quenched the two films, and PET-MAD relaxed them, and then, with every mass set to 25 u, melted the middle of the stack at 5000 K, held it at 3200 K for 4.5 ps, cooled it to 1400 K in 9 ps and then to 100 K, and relaxed it. r²SCAN in our DFT code at 500 eV (PAW, Γ point, dipole correction) then relaxed it for up to 12 steps, towards 0.12 eV/Å. Atoms tagged 0 stayed where the potentials put them, and those tagged 2 moved as one body. The undoped stacks' and crystalline oxides' values were calculated beforehand in our DFT code, with the same PAW files. A threshold shift is the vacuum step of a blank, which is the same stack with a layer of HfO₂, less this stack's. The learned potential is poor for open 4f shells, so it melted La in place of Nd, and only the DFT relaxation tells the two apart. There Nd is trivalent, with its 4f electrons held in the core, so their levels are left out of the gap.", "check_against_measurements": "This method missed its check: for six elements, differences between mean shifts were 0.32 V off, where 0.25 was allowed and predicting no change gives 0.44. That supports a large change's direction, and not its size. The other quantities are unchecked. No measured shift was compared for Nd. Measured with Sc alone, in other stacks: −0.05 V for a whole film of its oxide, with fixed charge taken out (Adachi et al., ECS Transactions 11(4), 157, 2007).", "limits": "There is no silicon channel, gate metal or fixed charge, and the layer was put at the interface by hand. The potentials have no explicit long-range electrostatics. PET-MAD's energies favour large dipoles more than r²SCAN's do, so it probably exaggerates differences between layers. The slab's free faces can set its gap. The melt's height is fixed by an assumed volume for each oxide, which the added thickness mostly repeats.", "note": "This is one small glass. Its step scatters from glass to glass by 0.6 to 1.2 V, depending on the layer, so only the mean of many is a prediction. A state's shares are as our DFT code divides it among the atoms, and another division would give other shares.", "caution": "Some of these results are doubtful; see the notes after them.", "zero_of_the_shifts": "The blank only adds HfO₂ to HfO₂, which should shift nothing, yet its vacuum step lies 0.26 ± 0.05 V from that of the stack with no layer, for an unknown cause. So the zero of these shifts is unsure by about that much, and those from the blank were mostly more negative than the measured ones.", "threshold_shift_of_all_cells_V": {"mean": -0.433, "standard_error": 0.063, "cells": 128, "mean_from_the_stack_with_no_layer": -0.168}, "r2SCAN": {"vacuum_step_hafnia_less_silica_eV": -0.492, "slab_gap_eV": 3.581, "highest_filled_state_shares": {"Si": 0.0, "O": 0.96, "Hf": 0.04, "Sc": 0.0, "Nd": 0.0}, "lowest_empty_state_shares": {"Si": 0.5, "O": 0.5, "Hf": 0.0, "Sc": 0.0, "Nd": 0.0}, "threshold_shift_V": -1.361, "largest_force_left_eV_per_angstrom": 0.084, "dopants": {"Nd": {"effective_coordination_number": 4.65, "oxygen_bond_angstrom": 2.33, "share_of_its_oxygens_on_Si": 0.59, "share_of_its_oxygens_on_Hf": 0.35}, "Sc": {"effective_coordination_number": 5.09, "oxygen_bond_angstrom": 2.074, "share_of_its_oxygens_on_Si": 0.28, "share_of_its_oxygens_on_Hf": 0.67}}, "Si_O_Si_bridges": 41, "oxygens_on_one_Si": 13, "O_O_bonds": 0}, "structure_from_the_learned_potentials": {"cell_angstrom": [10.5, 10.5, 29.0], "elements": "Si Si Si O O O O O Si O O O O O O O O O Si O Si O O O Si O O O O O Si O Si O O Si Si O Si Si Si O O O Si O O O Si O O Si O Si Si O O O O O O O O Si O O O Si Si O Si Si Hf O O Hf Hf O Hf O O O O O O Hf O Hf O Hf Hf O O Hf Hf O O O O Hf O O Hf O O O O Hf Hf Hf O Hf O O O O O Hf O O O O O Hf O Hf Hf O Hf O O O Hf O Hf O O O O O Hf O O O O Sc Nd Sc O Nd O O Sc O O O O O Nd O O O Nd Sc", "tags": "10100011001001011011010010101011010110001111011001101101000110010101100012212221222112122222121212221112112111221111212111212122111122222121112111111111111111111111", "positions_angstrom": [[5.421, 6.605, 10.841], [5.356, 6.507, 5.827], [5.512, 1.697, 9.128], [4.18, 5.397, 5.666], [1.628, 4.806, 5.594], [1.114, 8.47, 7.761], [4.617, 2.577, 10.131], [2.903, 2.948, 12.073], [8.049, 5.33, 6.039], [6.78, 2.412, 8.492], [7.838, 3.423, 13.982], [6.089, 2.103, 5.975], [2.906, 4.525, 7.89], [0.727, 1.33, 12.456], [0.042, 10.028, 5.962], [8.462, 3.037, 11.42], [6.931, 6.254, 11.153], [6.75, 5.894, 5.234], [3.148, 5.565, 9.186], [6.267, 9.558, 12.176], [1.043, 8.726, 6.169], [5.403, 7.919, 9.798], [2.514, 9.02, 5.61], [9.442, 9.755, 8.295], [0.938, 1.812, 9.304], [4.476, 9.098, 7.513], [2.235, 5.477, 13.02], [7.927, 3.803, 6.547], [2.613, 6.446, 16.066], [8.487, 1.21, 6.744], [9.571, 3.94, 10.741], [2.32, 1.389, 9.878], [0.017, 8.71, 8.919], [0.004, 4.662, 11.834], [3.513, 2.834, 5.953], [10.215, 0.443, 13.298], [7.886, 2.374, 12.82], [0.571, 7.324, 5.508], [4.574, 1.642, 6.326], [4.758, 7.742, 8.347], [3.45, 1.924, 11.057], [8.69, 0.984, 13.164], [6.147, 0.473, 9.967], [4.213, 0.573, 11.7], [0.358, 5.767, 5.947], [0.068, 2.909, 9.926], [0.498, 7.143, 11.795], [5.62, 6.753, 7.41], [9.351, 6.058, 8.473], [1.91, 5.506, 10.236], [9.041, 4.916, 9.569], [4.083, 9.208, 5.932], [4.521, 5.436, 10.076], [1.287, 5.69, 11.766], [9.804, 0.37, 7.166], [9.651, 7.408, 9.294], [4.896, 7.964, 5.208], [0.142, 5.61, 7.568], [4.504, 1.344, 7.931], [6.434, 1.782, 12.345], [9.843, 3.743, 19.979], [0.369, 1.413, 7.871], [4.37, 0.25, 5.508], [4.883, 3.776, 16.209], [9.456, 5.36, 5.212], [2.311, 8.981, 12.427], [3.315, 7.041, 8.513], [0.887, 8.726, 11.82], [5.914, 0.484, 11.574], [8.207, 6.273, 7.359], [3.06, 4.377, 6.267], [7.349, 2.369, 6.956], [6.332, 7.6, 18.534], [9.82, 5.16, 23.736], [6.323, 7.967, 23.791], [8.106, 10.08, 19.665], [1.074, 9.118, 23.36], [9.822, 10.41, 23.737], [8.071, 3.867, 23.365], [2.828, 6.192, 20.222], [1.072, 7.648, 21.97], [1.07, 5.124, 21.778], [2.821, 5.16, 23.732], [0.975, 3.705, 17.904], [8.191, 1.046, 18.181], [2.822, 1.284, 22.262], [8.004, 8.746, 18.107], [8.074, 9.117, 23.365], [6.319, 2.717, 23.792], [6.321, 1.281, 22.267], [1.071, 3.868, 23.36], [8.069, 2.396, 21.978], [4.615, 1.142, 18.188], [2.823, 6.534, 22.262], [8.047, 4.941, 19.614], [4.58, 10.373, 21.779], [6.287, 8.978, 20.009], [2.823, 7.97, 23.787], [4.577, 5.124, 21.78], [4.572, 3.868, 23.362], [1.262, 6.39, 18.292], [9.82, 8.988, 19.942], [1.007, 10.046, 19.656], [8.072, 7.647, 21.976], [7.814, 6.21, 18.081], [2.795, 3.701, 19.776], [8.071, 5.121, 21.782], [2.825, 7.737, 17.814], [0.987, 5.337, 16.445], [2.791, 2.228, 18.307], [4.574, 7.648, 21.974], [9.82, 1.282, 22.265], [9.926, 6.475, 16.457], [6.207, 3.791, 19.537], [2.755, 1.307, 16.305], [6.303, 6.257, 20.143], [8.071, 10.372, 21.782], [6.521, 2.226, 18.311], [6.321, 5.158, 23.739], [9.841, 1.029, 20.138], [4.694, 9.408, 14.554], [4.937, 9.055, 17.803], [1.07, 10.373, 21.778], [9.82, 2.372, 18.577], [9.825, 7.97, 23.788], [4.602, 10.179, 19.644], [4.575, 9.118, 23.363], [1.07, 2.397, 21.971], [1.122, 4.977, 19.731], [8.24, 3.554, 17.965], [6.358, 1.015, 20.066], [9.754, 6.24, 20.017], [6.323, 6.532, 22.266], [4.572, 2.398, 21.972], [9.821, 6.533, 22.264], [6.322, 10.408, 23.741], [2.823, 10.41, 23.73], [4.106, 3.805, 17.691], [2.82, 2.72, 23.786], [2.846, 9.011, 19.492], [4.443, 5.018, 19.606], [4.509, 6.547, 18.243], [9.822, 2.72, 23.789], [0.772, 8.934, 17.859], [4.706, 7.142, 12.225], [4.332, 10.331, 16.23], [1.773, 2.768, 14.047], [9.704, 7.53, 18.294], [0.947, 1.061, 18.151], [7.936, 7.772, 12.528], [5.928, 2.533, 16.377], [7.512, 6.783, 14.268], [1.243, 10.376, 16.419], [3.759, 3.771, 15.035], [0.693, 9.295, 10.262], [0.214, 0.425, 14.846], [5.692, 5.151, 15.932], [0.252, 4.09, 15.136], [4.12, 6.064, 14.338], [10.147, 9.375, 12.699], [2.777, 9.126, 16.352], [2.805, 1.012, 20.035], [8.107, 5.036, 15.584], [4.257, 9.109, 12.735]]}, "structure_after_r2SCAN": {"cell_angstrom": [10.5, 10.5, 29.0], "elements": "Si Si Si O O O O O Si O O O O O O O O O Si O Si O O O Si O O O O O Si O Si O O Si Si O Si Si Si O O O Si O O O Si O O Si O Si Si O O O O O O O O Si O O O Si Si O Si Si Hf O O Hf Hf O Hf O O O O O O Hf O Hf O Hf Hf O O Hf Hf O O O O Hf O O Hf O O O O Hf Hf Hf O Hf O O O O O Hf O O O O O Hf O Hf Hf O Hf O O O Hf O Hf O O O O O Hf O O O O Sc Nd Sc O Nd O O Sc O O O O O Nd O O O Nd Sc", "tags": "10100011001001011011010010101011010110001111011001101101000110010101100012212221222112122222121212221112112111221111212111212122111122222121112111111111111111111111", "positions_angstrom": [[5.311, 6.623, 10.88], [5.356, 6.507, 5.827], [5.501, 1.707, 9.132], [4.18, 5.397, 5.666], [1.628, 4.806, 5.594], [1.114, 8.47, 7.761], [4.58, 2.573, 10.131], [2.775, 2.826, 12.077], [8.049, 5.33, 6.039], [6.78, 2.412, 8.492], [7.552, 3.338, 13.99], [6.089, 2.103, 5.975], [2.906, 4.525, 7.89], [0.421, 1.209, 12.097], [0.042, 10.028, 5.962], [8.258, 3.123, 11.433], [6.814, 6.311, 11.296], [6.75, 5.894, 5.234], [3.116, 5.564, 9.176], [6.091, 9.523, 12.188], [1.043, 8.726, 6.169], [5.368, 7.911, 9.814], [2.514, 9.02, 5.61], [9.442, 9.755, 8.295], [0.797, 1.782, 9.37], [4.476, 9.098, 7.513], [2.193, 5.473, 12.915], [7.927, 3.803, 6.547], [2.276, 6.295, 15.848], [8.487, 1.21, 6.744], [9.432, 3.929, 10.728], [2.252, 1.458, 9.812], [0.017, 8.71, 8.919], [-0.049, 4.591, 11.777], [3.513, 2.834, 5.953], [9.929, 0.382, 13.02], [7.638, 2.373, 12.763], [0.571, 7.324, 5.508], [4.574, 1.642, 6.326], [4.758, 7.742, 8.347], [3.37, 1.906, 10.994], [8.42, 0.948, 13.006], [6.112, 0.455, 9.956], [4.068, 0.485, 11.563], [0.358, 5.767, 5.947], [-0.185, 2.856, 9.856], [0.414, 7.083, 11.746], [5.62, 6.753, 7.41], [9.351, 6.058, 8.473], [1.841, 5.48, 10.171], [8.951, 4.948, 9.569], [4.083, 9.208, 5.932], [4.474, 5.433, 10.094], [1.211, 5.643, 11.7], [9.804, 0.37, 7.166], [9.653, 7.41, 9.271], [4.896, 7.964, 5.208], [0.142, 5.61, 7.568], [4.504, 1.344, 7.931], [6.188, 1.78, 12.294], [9.332, 3.491, 19.778], [0.369, 1.413, 7.871], [4.37, 0.25, 5.508], [4.43, 3.438, 16.072], [9.456, 5.36, 5.212], [2.017, 9.053, 12.57], [3.315, 7.041, 8.513], [0.69, 8.671, 11.812], [5.765, 0.435, 11.54], [8.207, 6.273, 7.359], [3.06, 4.377, 6.267], [7.349, 2.369, 6.956], [5.858, 7.371, 18.344], [9.321, 4.882, 23.537], [5.824, 7.689, 23.592], [7.632, 9.83, 19.466], [0.574, 8.84, 23.162], [9.323, 10.132, 23.538], [7.572, 3.59, 23.166], [2.338, 5.936, 20.029], [0.573, 7.37, 21.771], [0.571, 4.846, 21.579], [2.322, 4.883, 23.533], [0.48, 3.519, 17.709], [7.697, 0.811, 17.995], [2.323, 1.007, 22.063], [7.535, 8.515, 17.907], [7.575, 8.839, 23.166], [5.82, 2.44, 23.593], [5.822, 1.003, 22.068], [0.572, 3.59, 23.161], [7.57, 2.119, 21.78], [4.086, 0.911, 18.1], [2.324, 6.256, 22.063], [7.556, 4.694, 19.414], [4.081, 10.096, 21.58], [5.813, 8.718, 19.832], [2.324, 7.693, 23.588], [4.078, 4.847, 21.581], [4.073, 3.59, 23.163], [0.836, 6.2, 18.066], [9.355, 8.727, 19.715], [0.527, 9.812, 19.444], [7.573, 7.369, 21.777], [7.374, 5.987, 17.882], [2.291, 3.468, 19.604], [7.572, 4.843, 21.583], [2.398, 7.573, 17.547], [0.646, 5.143, 16.201], [2.278, 2.015, 18.176], [4.075, 7.371, 21.775], [9.32, 1.004, 22.066], [9.521, 6.225, 16.195], [5.722, 3.541, 19.362], [2.306, 1.207, 16.121], [5.83, 6.003, 19.933], [7.572, 10.094, 21.583], [6.019, 1.969, 18.164], [5.822, 4.88, 23.54], [9.351, 0.772, 19.925], [4.456, 9.548, 14.45], [4.478, 8.841, 17.627], [0.571, 10.096, 21.579], [9.324, 2.143, 18.376], [9.326, 7.692, 23.589], [4.103, 9.897, 19.478], [4.076, 8.84, 23.164], [0.57, 2.119, 21.772], [0.627, 4.779, 19.511], [7.724, 3.32, 17.752], [5.883, 0.752, 19.871], [9.287, 5.992, 19.794], [5.824, 6.254, 22.067], [4.073, 2.121, 21.774], [9.322, 6.255, 22.065], [5.823, 10.13, 23.542], [2.324, 10.133, 23.532], [3.635, 3.537, 17.534], [2.321, 2.442, 23.587], [2.354, 8.769, 19.291], [3.951, 4.791, 19.41], [4.035, 6.334, 18.063], [9.323, 2.442, 23.59], [0.308, 8.74, 17.596], [4.508, 7.153, 12.215], [3.954, 10.314, 16.13], [1.54, 2.442, 13.943], [9.265, 7.305, 18.082], [0.468, 0.853, 17.946], [7.519, 7.797, 12.785], [5.324, 2.074, 16.209], [6.699, 6.652, 14.386], [0.834, 10.215, 16.201], [3.398, 3.587, 14.848], [0.685, 9.271, 10.266], [-0.001, 0.416, 14.545], [5.339, 4.762, 15.937], [0.116, 3.86, 14.874], [3.979, 5.854, 14.265], [9.812, 9.268, 12.545], [2.392, 9.04, 16.156], [2.268, 0.751, 19.868], [7.619, 4.938, 15.571], [3.986, 9.105, 12.689]]}, "notes_on_the_results": {"known_limit": "Where our DFT code holds a lanthanide's 4f shell in the core, it uses pslibrary's PAW files with an added f projector. That projector was set by agreement with VASP, so a repeat in VASP isn't wholly independent. "}, "run_times": ["melt and quench of 2 cells with the learned potential PET-MAD, 64 runs (164 atoms): 2,202 to 6,378 s each on 4 vCPUs (AMD EPYC, Intel Xeon).", "r²SCAN relaxation in our DFT code, 128 runs (164 atoms): 132 to 704 s each on 16 vCPUs (AMD EPYC, Intel Xeon).", "HSE06 single point in our DFT code, 4 runs (164 atoms): 435 to 778 s each on 16 vCPUs (AMD EPYC)."]}